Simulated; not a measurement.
{"formula": "Pb(PF6)Br", "space_group": "P1", "property": "effective masses", "method": {"name": "r²SCAN without spin–orbit coupling or phonons, as the bare bands' conductivity masses, averaged over each edge's carriers at 300 K", "program": "The DFT code and BoltzTraP2 26.3.1", "known_error": "Without spin–orbit coupling, masses in compounds of Tl, Pb, Bi, Po or At can be far off, and in our tests on two lead chalcogenides were about four times the measured ones or more."}, "notes": ["A carrier's mass is the harmonic mean over directions.", "The distance to the next band is the least at one k-point, among the states within 0.1 eV of the edge.", "Spin–orbit coupling on its heavy atoms can change the masses markedly.", "Values are capped at 50 mₑ. A heavier mass is only rough, and the interpolation's noise can make it far too light.", "Coordinates of k are in the reciprocal axes of the conventional cell.", "The remaining notes are on the crystal's structure and ground state.", "Without spin–orbit coupling, the gap in r²SCAN of a halide of Tl or Pb is typically about 10% too narrow.", "With spin–orbit coupling a gap in r²SCAN is usually too narrow, so it needn't be nearer the real one than the gap without."], "values": {"electron_mass_mₑ": 1.2, "electron_masses_by_direction_mₑ": {"at 3° from [1−10]": 0.72, "at 4° from [110]": 1.1, "at 4° from the normal to the ab plane": 12}, "electron_density_of_states_mass_mₑ": 3.0, "effective_density_of_conduction_states_at_300_K_per_cm3": 1.3e+20, "conduction_bottom_at": "near k = (−0.37, 0.11, 0.09)", "distance_to_the_next_conduction_band_eV": 0.91, "hole_mass_mₑ": 2.0, "hole_masses_by_direction_mₑ": {"along [110]": 0.92, "at 4° from [1−10]": 2.6, "normal to the ab plane": "over 50"}, "hole_density_of_states_mass_mₑ": 5.5, "effective_density_of_valence_states_at_300_K_per_cm3": 3.3e+20, "valence_top_at": "near k = (0.22, 0.3, 0.07)", "distance_to_the_next_valence_band_eV": 0.35}, "structure": {"cell": {"a": 4.662, "b": 4.962, "c": 6.945, "alpha": 90.84, "beta": 97.91, "gamma": 106.91}, "sites": [["Pb", "1a", 0, 0, 0], ["P", "1a", 0.7069, 0.079, 0.4255], ["Br", "1a", 0.3103, 0.6083, 0.8933], ["F", "1a", 0.3928, 0.8702, 0.4592], ["F", "1a", 0.5394, 0.1617, 0.2145], ["F", "1a", 0.6509, 0.3319, 0.5392], ["F", "1a", 0.7719, 0.8197, 0.3042], ["F", "1a", 0.8819, 0.9908, 0.6232], ["F", "1a", 1.0222, 0.2798, 0.3727]], "relaxed_in": "r²SCAN", "starting_structure": "a calculated one from the Alexandria database"}, "ground_state": {"method": "r²SCAN", "program": "dft", "energy_above_hull_meV_per_atom": 32, "magnetic_order": "none"}, "notes_on_the_results": {"notes": ["Holes, whose edge lies at a point near k = (0.22, 0.3, 0.07): 0.92 mₑ along [110], 2.64 at 4° from [1−10] and 130 normal to the ab plane, with a harmonic mean of 2.04. Their density-of-states mass, with all bands and valleys, is 5.53 mₑ. At the edge's own wavevector, the next band lies 0.49 eV lower. Among the states within 0.1 eV of the edge, that vertical distance falls to about 0.35 eV."]}, "run_times": {"this_property": ["r²SCAN single point with band energies, 5 runs (9 atoms, 75 k-points): from 5 s (bands at 320 k-points) to 12 s (bands at 269 k-points) on 16 vCPUs, summing to 45 s.", "r²SCAN single point with band energies (9 atoms, 75 k-points, bands at 2 k-points): 16 s on 4 vCPUs (Intel Xeon).", "BoltzTraP2, band interpolation and Boltzmann transport (9 atoms, 3 bands, 688 irreducible k-points): 12 s on 4 vCPUs (AMD EPYC).", "Together these used 14 vCPU-minutes."]}}